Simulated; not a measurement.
{"formula": "Ba3Pd3Zn", "space_group": "C2/m", "property": "relaxed structure and formation energy", "method": {"name": "r²SCAN", "program": "dft", "known_error": "On alloys and other crystals with few anions or none in our tests, it missed measured formation enthalpies by 0.05 eV per atom and volumes by 1.5% on average. Its competing phases and elements may have used any of our builds. Put on one zero, their energies agreed within 0.13 meV per atom in nine of ten, but about one magnetic run in fifty ended in another state."}, "notes": ["DFT took every step of the relaxation. No distortion of lower symmetry was looked for, except any that an order of spins or orbitals brings, so the crystal may be unstable against one.", "The hull is built from a list of measured and predicted phases of these elements, in the same method. Most of those were relaxed by a learned potential and then loosely by DFT, which in a few left the potential's cell as it was.", "In our tests the cohesive energies of 22 transition metals missed by 0.4 eV per atom on average, and a compound carries its elements' errors in proportion.", "The states at the Fermi level are averaged over about 0.1 eV.", "A label such as Ba1 counts that element's sites, in the structure's order.", "The formation energy is relative to bcc Ba, fcc Pd (ferromagnetic in r²SCAN, unlike the real metal; the moments lower that metal by about 10 meV per Pd atom) and hcp Zn."], "structure": {"cell": {"a": 11.821, "b": 4.541, "c": 15.832, "beta": 111.55}, "sites": [["Ba", "4i", 0.0283, 0, 0.3847], ["Ba", "4i", 0.0985, 0, 0.9228], ["Ba", "4i", 0.2467, 0, 0.2352], ["Pd", "4i", 0.3594, 0, 0.4597], ["Pd", "4i", 0.3918, 0, 0.9203], ["Pd", "4i", 0.4369, 0, 0.7545], ["Zn", "4i", 0.2572, 0, 0.589]], "relaxed_in": "r²SCAN", "before_relaxation": {"source": "a calculated one from the Alexandria database", "space_group": "C2/m", "cell": {"a": 11.94, "b": 4.58, "c": 15.973, "beta": 111.49}, "sites": [["Ba", "4i", 0.0293, 0, 0.3846], ["Ba", "4i", 0.0992, 0, 0.9225], ["Ba", "4i", 0.2471, 0, 0.234], ["Pd", "4i", 0.3614, 0, 0.459], ["Pd", "4i", 0.3919, 0, 0.9207], ["Pd", "4i", 0.4407, 0, 0.7565], ["Zn", "4i", 0.2574, 0, 0.5909]]}}, "values": {"formation_energy_eV_per_atom": -0.549, "energy_above_hull_meV_per_atom": 21, "cohesive_energy_eV_per_atom": 3.39, "band_gap_eV": 0.0, "states_at_fermi_level_per_eV_per_atom": 0.36, "unenhanced_sommerfeld_coefficient_mJ_per_K2_per_mol_of_atoms": 0.84, "density_g_per_cm3": 6.69, "volume_Å3_per_atom": 28.23, "magnetic_order": "none", "dimensions_of_bonding": 3, "is_polar": false, "nearest_neighbours_Å": {"Pd–Zn": 2.62, "Pd–Pd": 2.86, "Ba–Pd": 3.19}, "neighbours": {"Ba1": "7 Pd at 3.25 to 3.65 Å, 4 Zn (2 at 3.31, 1 at 3.37 and 1 at 3.55 Å) and 4 Ba (1 at 3.95, 2 at 4.01 and 1 at 4.09 Å)", "Ba2": "7 Pd at 3.33 to 3.49 Å and 6 Ba at 3.93 to 4.26 Å", "Ba3": "6 Pd at 3.19 to 3.68 Å, 2 Zn at 3.61 Å and 6 Ba at 3.93 to 4.26 Å", "Pd1": "3 Zn (2 at 2.62 and 1 at 2.73 Å), 1 Pd at 3.09 Å and 5 Ba (2 at 3.25, 1 at 3.30 and 2 at 3.51 Å)", "Pd2": "2 Pd at 2.86 Å (114° apart) and 7 Ba at 3.31 to 3.48 Å", "Pd3": "1 Zn at 2.70 Å, 1 Pd at 2.86 Å and 7 Ba at 3.19 to 3.68 Å", "Zn": "4 Pd (2 at 2.62, 1 at 2.70 and 1 at 2.73 Å), 6 Ba at 3.31 to 3.61 Å and 2 Zn at 3.57 Å"}, "lowest_mixture_of_other_formulas": [{"formula": "BaPd", "space_group": "P6_3/mmc", "share_of_atoms": 0.571, "formation_energy_eV_per_atom": -0.589, "structure_is_from": "the Materials Project"}, {"formula": "BaPdZn", "space_group": "P6_3/mmc", "share_of_atoms": 0.429, "formation_energy_eV_per_atom": -0.546, "structure_is_from": "OQMD"}], "energy_above_that_mixture_meV_per_atom": 21}, "notes_on_the_results": {"notes": ["Another structure of this formula, one built by analogy with a form of Ca₃Pd₃Zn, in space group Cmcm, lies 9 meV per atom above the crystal.", "No lower state came from starting with parallel spins."]}, "run_times": {"relaxation_and_ground_state": ["The learned potential PET-MAD, first guess at the structure, which DFT may not use (14 atoms): 13 s on 4 vCPUs (Intel Xeon).", "r²SCAN single point, 2 runs (14 atoms, 25 k-points, spin-polarised): 18 s each on 4 vCPUs (AMD EPYC).", "r²SCAN single point, 8 runs (14 atoms): from 8 s (108 k-points, light settings) to 17 s (108 k-points, spin-polarised, light settings) on 16 vCPUs (AMD EPYC), summing to 1.8 min.", "r²SCAN relaxation, 3 runs (14 atoms): from 9 s (36 k-points, 4 steps) to 23 s (120 k-points, 6 steps) on 16 vCPUs (AMD EPYC), summing to 51 s.", "r²SCAN single point with band energies (14 atoms, 144 k-points, bands at 218 k-points): 33 s on 16 vCPUs (AMD EPYC).", "Together these used 54 vCPU-minutes."]}}